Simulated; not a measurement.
{"formula": "Fr2ThF7", "space_group": "C2/c", "property": "electric field gradients and quadrupole couplings", "method": {"name": "r²SCAN", "program": "dft", "known_error": "In our tests on 74 crystals, none a known magnet or with a U, 83 quadrupole couplings lay typically 10% from the measured ones, but small ones can be far off, and in four salts with nearly degenerate d orbitals Fe's Mössbauer splittings were mostly 1.6 to 3 times too large."}, "notes": ["The gradients are for atoms at rest. Vzz is the tensor's principal value of largest size. A coupling is the size of eQVzz/h, for the isotope's tabulated quadrupole moment Q (Stone, IAEA, INDC(NDS)-0833, 2021). A site's number counts its element's sites in the structure's order.", "Spin–orbit coupling is left out, which can move the gradients at and beside Th. In our tests it moved some heavy elements' by next to nothing, and Bi's in Bi₂Se₃ by over half.", "We haven't compared a gradient at Fr and Th with measurement, so the known error doesn't cover it.", "The gradients are those of the magnetic state, whose order, uneven filling of the orbitals or slight distortion can give a site a gradient or an asymmetry that the structure's symmetry forbids. Where it makes a site's atoms differ, the largest is given. An NQR line leaves out the hyperfine field of that order, which would split it.", "The remaining notes are on the crystal's structure and ground state.", "Nearly all the compounds of Fr from which the hull is built are copies of like elements' compounds, so a missing competing phase is likelier than usual.", "Where the moments lie on non-metals, the gap in r²SCAN can be far narrower than a hybrid functional's.", "With spin–orbit coupling a gap in r²SCAN is usually too narrow, so it needn't be nearer the real one than the gap without.", "r²SCAN can choose the wrong magnetic order, or give one to a crystal that really has none."], "caution": "Some of these results are doubtful; see the notes after them.", "values": {"sites": {"Fr": {"Vzz_1e21_V_per_m2": -14.9, "asymmetry": 0.55}, "Th": {"Vzz_1e21_V_per_m2": 13.9, "asymmetry": 0.18, "Vzz_axis": "at 86° to its shortest bond (to F)", "isotope": "229Th", "quadrupole_coupling_size_MHz": 1049, "highest_NQR_line_MHz": 313}, "F1": {"Vzz_1e21_V_per_m2": 25.0, "asymmetry": 0.16}, "F2": {"Vzz_1e21_V_per_m2": 3.14, "asymmetry": 0.26}, "F3": {"Vzz_1e21_V_per_m2": -1.84, "asymmetry": 0.83}, "F4": {"Vzz_1e21_V_per_m2": 11.4, "asymmetry": 0.37}}}, "structure": {"cell": {"a": 15.081, "b": 7.552, "c": 8.33, "beta": 121.86}, "sites": [["Fr", "8f", 0.1811, 0.0374, 0.1566], ["Th", "4e", 0, 0.5007, 0.25], ["F", "4e", 0, 0.1779, 0.25], ["F", "8f", 0.0764, 0.3968, 0.0716], ["F", "8f", 0.1169, 0.2864, 0.8023], ["F", "8f", 0.1494, 0.3215, 0.446]], "relaxed_in": "r²SCAN", "starting_structure": "a guess, made by putting other elements into another crystal's structure, with its cell estimated from like compounds, by learned potentials and a fit to DFT's volumes"}, "ground_state": {"method": "r²SCAN", "program": "dft", "energy_above_hull_meV_per_atom": 15, "magnetic_order": "ferromagnetic", "kind_of_order_is_decided_in_this_method": false}, "notes_on_the_results": {"notes": ["Where the asymmetry is near 1, Vzz's sign and axis say little.", "The remaining notes are on the crystal's structure and ground state.", "The crystal's relaxation moved far from the starting structure.", "The magnetic order is undecided, since the lowest states are too close to rank with confidence."]}, "run_times": {"this_property": ["r²SCAN single point with electric field gradients (20 atoms, 120 k-points, spin-polarised): 43 s on 16 vCPUs (AMD EPYC)."]}}